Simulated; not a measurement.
{"formula": "Mn4Zn2CN", "space_group": "P-3m1", "property": "plasma frequency and Fermi velocity", "method": {"name": "r²SCAN", "program": "The DFT code and BoltzTraP2 26.3.1", "known_error": "In our tests on 28 metals, its plasma frequencies missed the measured ones by 13% in the median and were mostly too high, most of all in the magnets Fe and FeSn, at 1.7 and 2.6 times the measured."}, "notes": ["BoltzTraP2 interpolated the bands from 2144 irreducible k-points. The sums over the Fermi surface are at 300 K, without spin–orbit coupling, averaged over magnetic domains. The plasma frequency is Drude's, unscreened. All electrons are taken to have one mean free path λ, which isn't calculated. Correlations that make electrons heavier are left out.", "These are the figures of the magnetic order that is given, and can change much with that order.", "The remaining notes are on the crystal's structure and ground state.", "r²SCAN can give a metal moments that are too large, or that the real one lacks, and can choose the wrong order.", "r²SCAN's large moments on Mn made several metals' volumes over 5% too large in our tests."], "caution": "The crystal's structure or ground state is in some doubt; see the notes after the results.", "structure": {"cell": {"a": 2.868, "c": 13.002}, "sites": [["Mn", "2d", "1/3", "2/3", 0.0859], ["Mn", "2d", "1/3", "2/3", 0.4113], ["Zn", "2d", "1/3", "2/3", 0.7531], ["C", "1a", 0, 0, 0], ["N", "1b", 0, 0, 0.5]], "relaxed_in": "r²SCAN", "starting_structure": "a calculated one from the Open Quantum Materials Database"}, "values": {"plasma_frequency_eV": 2.75, "rms_fermi_velocity_1e5_m_per_s": 2.45, "resistivity_times_mean_free_path_1e-16_ohm_m2": 17.7, "lowest_plasma_frequency_eV": 1.57, "highest_plasma_frequency_eV": 3.19, "resistivity_times_mean_free_path_along_best_axis_1e-16_ohm_m2": 13.7, "resistivity_times_mean_free_path_along_worst_axis_1e-16_ohm_m2": 43.6}, "ground_state": {"method": "r²SCAN", "program": "dft", "energy_above_hull_meV_per_atom": 44, "magnetic_order": "antiferromagnetic"}, "notes_on_the_results": {"notes": ["The plasma frequency is 3.19 eV in the ab plane and 1.57 along c, with a root mean square of 2.75. On their own k-mesh, these sums have 0.56 states per eV and atom at the Fermi level.", "The resistivity times λ is 13.7 × 10⁻¹⁶ Ω m² in the ab plane and 43.6 along c, with a harmonic mean of 17.7.", "The remaining notes are on the crystal's structure and ground state.", "In its magnetic order, a distortion strains the crystal by up to 3.0% and shifts atoms by up to 0.06 Å, which is averaged out in the structure that is given."]}, "run_times": {"this_property": ["r²SCAN single point with band energies, 11 runs (16 atoms, 648 k-points, spin-polarised): from 32 s (bands at 112 k-points) to 72 s (bands at 320 k-points) on 16 vCPUs (AMD EPYC), summing to 11 min.", "BoltzTraP2, band interpolation and Boltzmann transport, 4 runs (16 atoms, 12 bands): from 6 s (112 irreducible k-points) to 32 s (2,144 irreducible k-points) on 4 vCPUs (AMD EPYC), summing to 52 s.", "Together these used 2.9 vCPU-hours."]}}